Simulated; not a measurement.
{"formula": "PtAl", "space_group": "P2_13", "property": "electron–phonon coupling and superconductivity", "method": {"name": "Harmonic phonons and their coupling to the electrons by linear response in r²SCAN, without spin–orbit coupling, and then the isotropic Eliashberg equations, with an assumed μ* of 0.13, the conventional value (arXiv:cond-mat/9604124), which we take at the phonons' root mean square energy", "program": "dft", "known_error": "In our tests on 39 superconductors it gave 0.3 to 5.5 times the measured transition temperature, and typically 1.3 times, on 20 its λ was typically 1.5 times the value inferred from experiment, and a few metals that hardly superconduct, or don't, got transitions of up to 12 K."}, "notes": ["The mesh of phonons stands for a supercell 15 Å wide. The electrons' smearing of 0.4 eV, with which the phonons were calculated, can hide a weak charge-density wave. For the sums over the Fermi surface, the phonons and their coupling were interpolated onto a much denser mesh.", "Spin–orbit coupling is left out, which may matter with Pt.", "A transition temperature of zero means that none was found down to 0.1 K."], "caution": "Some of these results are doubtful; see the notes after them.", "structure": {"cell": {"a": 4.879}, "sites": [["Pt", "4a", 0.0951, 0.0951, 0.0951], ["Al", "4a", 0.4059, 0.4059, 0.4059]], "relaxed_in": "r²SCAN", "starting_structure": "a calculated one from the Materials Project"}, "values": {"electron_phonon_coupling_lambda": 0.15, "lambda_by_the_element_that_moves": {"Pt": 0.11, "Al": 0.04}, "three_lowest_branches_share_of_lambda_percent": 27, "most_strongly_coupled_share_of_the_zone_that_gives_half_of_lambda_percent": 31, "superconducting_temperature_K": 0.0, "superconducting_temperature_at_other_mu_star_K": {"0.10": 0, "0.16": 0}, "superconducting_temperature_anisotropic_K": 0.0, "sommerfeld_coefficient_with_phonon_enhancement_mJ_per_K2_per_mol_of_formula_units": 0.68, "states_of_both_spins_at_fermi_level_per_eV_per_atom": 0.13, "plasma_energy_eV": 2.9, "root_mean_square_fermi_speed_1e6_m_per_s": 0.6, "coupling_weighted_logarithmic_mean_phonon_energy_meV": 15, "coupling_weighted_root_mean_square_phonon_energy_meV": 21, "lambda_times_mean_square_phonon_energy_meV2": 68, "phonon_energy_below_which_half_of_lambda_lies_meV": 13, "highest_phonon_energy_meV": 47}, "measured": ["The measured resistivity is 51 μΩ cm, of which about 5 μΩ cm is residual, at 300 K, by electrical transport, on a single crystal (Saini et al., arXiv:2206.01159, 2022).", "The measured Sommerfeld coefficient is about 0.86 mJ/K² per mole of formula units, at low temperatures, from the heat capacity, on a single crystal (Saini et al., arXiv:2310.04717, 2023).", "A measured resistivity includes scattering by defects, and in a magnet by spins.", "A measured coefficient includes the enhancement of the electrons' mass by phonons and by spin fluctuations.", "Measured: Sommerfeld coefficient 0.43 mJ/(K² mol of atoms) (roughly, at low temperatures, from the heat capacity, on a single crystal)."], "ground_state": {"method": "r²SCAN", "program": "dft", "energy_above_hull_meV_per_atom": 0, "magnetic_order": "none"}, "notes_on_the_results": {"notes": ["The density of states is averaged over much less than 0.1 eV, and a mean over that range differs from it.", "With an eighth of the points on the mesh for the Fermi surface, λ comes out 13% higher. That is usually mostly the coarser mesh's own error, and no error bar. The full mesh's density of states is within 3% of the converged one. There were 2 runs, in which the phonons' mesh, the k-points and the Fermi surface's mesh stood for supercells of the following widths. At 15, 29 and 88 Å, the Fermi surface wasn't well resolved, and λ was 0.16. The run at 15, 29 and 117 Å gave this result. The phonons' own mesh wasn't refined. The phonons were calculated directly at none of the wavevectors that would double the primitive cell, so an instability there could be missed.", "The remaining notes are on the crystal's structure and ground state.", "Learned potentials relaxed some other structures of this formula and put them higher, and DFT didn't calculate them, so one may still be lower.", "Spin–orbit coupling takes the ground state's density of states at the Fermi level from 0.14 to 0.17 per eV per atom."]}, "run_times": {"this_property": ["r²SCAN single point, 2 runs (8 atoms): 6 s (5×5×5 k-mesh) and 8 s (686 k-points) on 4 vCPUs (Intel Xeon).", "r²SCAN relaxation (8 atoms, 432 k-points, 3 steps): 8 s on 4 vCPUs (Intel Xeon 6975P-C).", "r²SCAN DFPT electron–phonon coupling with its ground state, Boltzmann resistivity and Eliashberg equations, 2 runs (8 atoms, 6×6×6 k-mesh, 3×3×3 q-mesh): 26 min (18×18×18 fine k- and q-mesh) and 54 min (24×24×24 fine k- and q-mesh) on 60 vCPUs.", "Together these used 80 vCPU-hours."]}}